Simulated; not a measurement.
{"formula": "LaNiTeO6", "space_group": "C2", "property": "band gap", "method": {"name": "HSE06, without phonons or spin–orbit coupling, but for the values that name the coupling", "program": "dft", "known_error": "In our tests on 44 magnetic insulators of 3d metals, HSE06 missed the measured gap, mostly an edge of absorption, by 0.7 eV on average, and was usually too wide."}, "notes": ["The least direct gap is taken within one spin.", "HSE06's band edges were sought on its k-mesh, at points where the ground state's bands lie at or near their edges, and where its own levels pointed to a narrower gap. So a place that symmetry doesn't fix is usually taken from those bands, and is only rough.", "That is with the moments along c, and is only an estimate, since a magnet's band edges may be other states in the two methods.", "Coordinates of k are in the reciprocal axes of the conventional cell.", "The remaining notes are on the crystal's structure and ground state.", "r²SCAN+U can choose the wrong magnetic order, or give one to a crystal that really has none."], "caution": "The crystal's structure or ground state is in some doubt; see the notes after the results.", "structure": {"cell": {"a": 5.211, "b": 8.67, "c": 5.25, "beta": 91.53}, "sites": [["La", "2a", 0, 0, 0], ["Ni", "2b", 0, 0.6725, 0.5], ["Te", "2b", 0, 0.336, 0.5], ["O", "4c", 0.1257, 0.509, 0.7034], ["O", "4c", 0.1738, 0.1968, 0.7231], ["O", "4c", 0.1887, 0.8226, 0.6947]], "relaxed_in": "r²SCAN+U (U = 2.4 eV on Ni)", "starting_structure": "a calculated one from the Alexandria database"}, "values": {"band_gap_eV": 2.39, "gap_type": "indirect", "valence_top_at": "near k = (0.16, 0, 0.02)", "conduction_bottom_at": "zone-boundary point k = (0, 1, 0.5)", "least_direct_gap_eV": 2.54, "least_direct_gap_at": "zone-boundary point k = (0, 1, 0.5)", "band_gap_with_spin_orbit_eV": 2.4, "sizes_of_the_largest_moments_within_atomic_spheres_μB": {"Ni": 0.89}}, "ground_state": {"method": "r²SCAN+U", "program": "dft", "energy_above_hull_meV_per_atom": 0, "band_gap_eV": 0.88, "band_gap_with_spin_orbit_eV": 0.89, "magnetic_order": "ferromagnetic", "kind_of_order_is_decided_in_this_method": false}, "notes_on_the_results": {"notes": ["Both edges belong to the majority spin.", "The gap with spin–orbit coupling is HSE06's, plus the 0.01 eV that the coupling adds to the gap in r²SCAN+U on this structure.", "The remaining notes are on the crystal's structure and ground state.", "The magnetic order is undecided, since the lowest states are too close to rank with confidence.", "The gap depends on the order: in r²SCAN+U and on the same k-points, another state, with opposed spins and no net moment, has a gap that is 0.11 eV wider."]}, "run_times": {"this_property": ["HSE06 single point with band energies (9 atoms, 63 k-points, bands at 9 k-points, spin-polarised): 48 s on 16 vCPUs (AMD EPYC)."]}}